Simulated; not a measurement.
{"formula": "CrCl3", "space_group": "C2/m", "property": "a magnetic insulator's quasiparticle gap, and each spin's band edges", "method": {"name": "spin-polarised G₀W₀, starting from the crystal as relaxed in r²SCAN+U+rVV10 (U = 1 eV on Cr)", "program": "VASP 6.6.1; our DFT code", "settings": {"start": "r²SCAN"}, "as_run": ["G₀W₀ from r²SCAN, by VASP, on its structure and magnetic order from r²SCAN+U+rVV10, with the screening's full dependence on frequency and without spin–orbit coupling or phonons. The d orbitals of Cr are filled as in the ground state, but neither r²SCAN nor G₀W₀ has a U.", "The shifts are those of like states in self-consistent r²SCAN+U, at the edges' k-points and others near them in energy. That run has a U of 4 eV, starts from the collinear filling of the d orbitals, and tries no other."], "by_quantity": ["band gap, least direct gap: G₀W₀ from r²SCAN", "band gap: G₀W₀ from r²SCAN with spin–orbit coupling"], "spin_orbit_shift_from": {"band gap": "r²SCAN+U"}, "in_general": "One step of many-body perturbation theory corrects each spin's band edges, in the ground state's magnetic order. Multiplets and phonons are left out, as is spin–orbit coupling unless named. Against 15 magnets' measured, mostly optical gaps, G₀W₀ from r²SCAN missed by 0.35 eV on average. From HSE06 it was near for Mn²⁺, and otherwise 0.8–1.8 eV too wide. In one more, nearly gapless in r²SCAN, both were far too narrow. VASP calculates every self-energy. Our own scripts extrapolate its results in mesh and basis, carry the basis's effect from state to state by a fit, interpolate between k-points, and add spin–orbit shifts from r²SCAN+U, or else PBEsol+U.", "caveats": ["In tests on several magnets, a second GW code with other pseudopotentials gave gaps up to 0.6 eV wider or narrower, which the stated numerical error doesn't cover.", "An early structure has it in P3₂12. This is the accepted one at room temperature, in C2/m."]}, "structure": {"cell": {"a": 5.976, "b": 10.345, "c": 6.086, "beta": 108.55}, "sites": [["Cr", "4g", 0, 0.1666, 0], ["Cl", "4i", 0.2211, 0, 0.2331], ["Cl", "8j", 0.251, 0.3236, 0.2307]], "relaxed_in": "r²SCAN+U+rVV10 (U = 1 eV on Cr)", "starting_structure": "a calculated one from the Materials Project"}, "values": {"band_gap_by_G₀W₀_from_r²SCAN_in_eV": 4.11, "least_direct_gap_within_one_spin_by_G₀W₀_from_r²SCAN_in_eV": 4.14, "splitting_of_the_conduction_edge_between_the_spins_by_G₀W₀_from_r²SCAN_in_eV": 0.44, "splitting_of_the_valence_edge_between_the_spins_by_G₀W₀_from_r²SCAN_in_eV": 1.21, "edges_in_opposite_spins_by_G₀W₀_from_r²SCAN": false, "band_gap_of_the_r²SCAN_run_from_which_G₀W₀_starts_in_eV": 2.38, "margin_from_the_conduction_edge_up_to_the_lowest_empty_d_level_by_G₀W₀_from_r²SCAN_in_eV": 0, "band_gap_by_G₀W₀_from_r²SCAN_with_spin–orbit_coupling_in_eV": 4.11, "splitting_of_the_conduction_edge_between_the_spins_by_G₀W₀_from_r²SCAN_with_spin–orbit_coupling_in_eV": 0.44, "margin_from_the_conduction_edge_up_to_the_lowest_empty_d_level_by_G₀W₀_from_r²SCAN_with_spin–orbit_coupling_in_eV": 0}, "notes_on_the_results": {"notes": ["G₀W₀ from r²SCAN, by VASP, on its structure and magnetic order from r²SCAN+U+rVV10, with the screening's full dependence on frequency and without spin–orbit coupling or phonons. The d orbitals of Cr are filled as in the ground state, but neither r²SCAN nor G₀W₀ has a U.", "Band gap by G₀W₀: 4.11 eV, indirect, from the zone-boundary point k = (0, 1, 0) to the zone-boundary point k = (0, 1, 0.5). Both edges belong to the majority spin. The least direct gap within one spin is 4.14 eV, at the zone-boundary point k = (0, 1, 0). Other k-points, in another valley or along a flat band, lie so near an edge in energy that whether the gap is direct is too close to tell. Here k is in the reciprocal axes of the conventional cell.", "The valence top of the majority spin lies 1.21 eV above the other spin's, and the conduction bottom of the majority spin lies 0.44 eV below the other spin's. In r²SCAN+U+rVV10 the two bottoms lie 0.88 eV apart, and in r²SCAN they lie 0.58 eV apart.", "By their charge within the atoms' spheres, the states at the top are 50% Cr d and 35% Cl p, and those at the bottom 68% Cr d and 16% Cl p. Those at the other spin's bottom are 67% Cr d. In these runs r²SCAN's own gap is 2.38 eV. The electrons' permittivity ε∞, in the RPA on r²SCAN's orbitals, is 3.6 on the finest mesh. The quasiparticles' weights Z are 0.72 at the top and 0.71 at the bottom.", "Convergence: meshes of 3 and 8 k-points, with the screening and the empty bands cut off at 100 eV, put the two edge states 4.12 eV apart. Extrapolating the mesh changes that by +0.01 eV, and extrapolating the basis by −0.02 eV. These steps are numerical, and only their sum is G₀W₀'s gap. The basis's effect was found on a coarse mesh, with cutoffs of up to 330 eV, and carried to these states by a fit on their orbitals. The gap's numerical error is about ±0.08 eV, mostly from the basis. The error of the conduction bottoms' distance is about ±0.09 eV.", "With spin–orbit coupling and the spins along c, the gap is 4.11 eV and the two spins' conduction bottoms lie 0.44 eV apart. The shifts are those of like states in self-consistent r²SCAN+U, at the edges' k-points and others near them in energy. That run has a U of 4 eV, starts from the collinear filling of the d orbitals, and tries no other."], "on_the_method": {"caveats": ["The gap's numerical error is about ±0.08 eV, mostly from the basis.", "The error of the conduction bottoms' distance is about ±0.09 eV."], "uncertainty_of_the_calculation": {"band gap": "0.08 eV"}}}, "run_times": {"this_calculation": ["Our DFT code, r²SCAN+U+rVV10 single point with band energies (8 atoms, 240 k-points, bands at 1 k-point, spin-polarised): 12 s on 16 vCPUs (Intel Xeon)."]}}